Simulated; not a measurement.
{"formula": "La2Cu2O2TeS", "space_group": "P4mm", "property": "point defect", "of": {"defect": "N on O's site"}, "method": {"name": "HSE06 supercell at one k-point, with the atoms held where r²SCAN left them after a search in PBEsol, and corrected for its size", "program": "VASP 6.6.1, with our DFT code for the band gap and the permittivities, and pydefect 0.10.1 for the correction"}, "notes": ["Charges from +1 to −1 were calculated, in a supercell of 64 atoms whose images lie 11.5 Å apart. There, at one mean-value k-point, away from Γ, VASP relaxed nine defect structures with PBEsol, and then, with r²SCAN, the best at each charge that the defect held. A relaxation stops, often at its first step in the second functional, once it is predicted to gain under 4 meV more in the first or 8 meV in the second, and that gain is counted. One that runs out of steps may have up to 50 meV left. The size correction (after Kumagai and Oba) uses a static permittivity of 17 to 23 by axis.", "Only the nearest neighbours are listed, so longer bonds may be left out.", "A shallow level's depth isn't the hybrid's own, since the model takes its mass and permittivity from the study in r²SCAN.", "The remaining notes are on the crystal's structure and ground state.", "r²SCAN puts Cu's and Ag's filled d levels too high, so such a compound's gap is typically 0.6 to 1.1 eV too narrow, and can close.", "With spin–orbit coupling a gap in r²SCAN is usually too narrow, so it needn't be nearer the real one than the gap without."], "caution": "Some of these results are doubtful; see the notes after them.", "values": {"host_band_gap_eV": 2.3, "stable_charges": [0, -1], "transition_levels": [{"charges": "0/-1", "above_valence_band_eV": 0.03, "below_conduction_band_eV": 2.27, "kind": "shallow acceptor"}]}, "structure": {"cell": {"a": 4.075, "c": 9.011}, "sites": [["La", "1a", 0, 0, 0], ["La", "1b", 0.5, 0.5, 0.2725], ["Cu", "2c", 0.5, 0, 0.6798], ["O", "2c", 0.5, 0, 0.1371], ["Te", "1a", 0, 0, 0.488], ["S", "1b", 0.5, 0.5, 0.8194]], "relaxed_in": "r²SCAN", "starting_structure": "a calculated one from the Open Quantum Materials Database"}, "ground_state": {"method": "r²SCAN", "program": "our DFT code", "energy_above_hull_meV_per_atom": 25, "magnetic_order": "none"}, "notes_on_the_results": {"notes": ["VASP then ran HSE06 on two of the defect's structures and on the perfect cell, with the atoms held. Those are the states that were stable in r²SCAN or might become so, and the hybrid hasn't tested any other charge. The valence-band top is the perfect cell's highest level, moved by r²SCAN's step from its k-point to the true top, and the gap of 2.3 eV is HSE06's by our DFT code. These values leave out spin–orbit coupling, which narrows the ground state's gap by 0.13 eV.", "As the Fermi level rises through the gap, the defect's charge goes from 0 to −1. (0/−1) is shallow: no deeper state of its hole was found, and a hydrogen-like model with a calculated band mass of 0.91 free-electron masses binds it by roughly 0.029 eV. No positive state was found to be stable in the gap.", "Counting from the valence-band top, the study from r²SCAN's energies, in the same gap, has (0/−1) shallow, about 0.029 eV from the valence-band top by a hydrogen-like model.", "At a charge of −1, it has 4 La at 2.32 Å and 4 O at 2.93 Å, where O had 4 La at 2.38 Å and 4 O at 2.88 Å.", "In HSE06 some of the charge is in a band at a charge of 0, so that state is left out.", "Much of the conduction-band bottom lies on La, whose 4f levels r²SCAN misplaces, so the defect's levels are less sure than usual.", "These further numbers aren't settled. A state at a charge of 0 isn't counted, since some of the charge is in a band. If it is counted, then by HSE06's own states, at 0 and −1, (0/−1) lies 0.13 eV above the valence-band top. The energy of so spread a hole depends on the cell. At its one k-point, the perfect crystal's highest filled level lies 0.10 eV below the valence-band top, and the hole gains up to 0.11 eV by exchange with itself."], "on_the_method": {"known_error": "Only two deep acceptors' levels were checked, which were 0.06 and 0.13 eV deeper than measured."}}, "run_times": {"this_property": ["Our DFT code, r²SCAN single point (8 atoms, 64 k-points): 10 s on 4 vCPUs (AMD EPYC).", "Our DFT code, HSE06 single point with band energies (8 atoms, 64 k-points, bands at 1 k-point): 45 s on 16 vCPUs (AMD EPYC).", "Our DFT code, r²SCAN single point with band energies (8 atoms, 128 k-points, bands at 4 k-points): 12 s on 4 vCPUs (AMD EPYC).", "Our DFT code, r²SCAN DFPT Γ-point phonons, permittivity and Born charges with their ground state (8 atoms, 100 k-points, 324-point k-mesh for the density and further k-points of its own for the field's response): 37 s on 16 vCPUs (AMD EPYC).", "pydefect, finite-size charge corrections, 9 runs: 2 to 4 s each on 4 vCPUs, summing to 25 s.", "Its runs, timed or not, include those on the perfect crystal, and the semilocal search for the defect's structures."]}}